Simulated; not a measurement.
{"property": "binding energies and charge levels of a defect pair", "host": "4H-SiC", "formula": "SiC", "space_group": "P6_3mc", "defect": "Ti on a site of Si next to an interstitial N", "symbol": "Ti_Si–N_i", "method": "The defects' values and the gaps are calculated by DFT, and not measured. The main ones are the hybrid HSE06's, with r²SCAN's beside them where those were obtained. The program is the DFT code, a plane-wave PAW code, at 420 eV, with one mean-value k-point in each supercell. In every functional the cell is held at r²SCAN's lattice, and the host's sites and the distances between them are r²SCAN's. At each charge r²SCAN relaxed many starts in the small cell (sites, bonds made or broken, spins and random moves), and the best of those in the main cell. HSE06 then relaxed the best few at the charges that might be stable, with further starts where a carrier might settle on one atom. In the main cell the lowest states' energies add r²SCAN's change from that k-point to a 2×2×2 mesh. Charged cells have Kumagai and Oba's correction (Phys. Rev. B 89, 195205), by our own code, with the static permittivity. Band edges are the perfect crystal's in the same functional, a hybrid's from a coarse mesh plus r²SCAN's change to a fine one, and they aren't shifted to the measured gap. As a check of the size, r²SCAN's lowest structures were relaxed again in the large cell. There is no spin–orbit coupling, dispersion term or vibrational energy. Each run's spin is collinear and fixed. Open shells with no net spin were tried only on dangling bonds in a covalent crystal, or where some moments had turned over by themselves. Holes on separate anions were mostly tried only with parallel spins, so their net spin is undecided.", "known_error": "Against 60 measured levels of pairs, most of them in Si and none a deep one in an oxide, this method's HSE06 missed by 0.09 eV on average and by at most 0.42, so close levels or spins may be in the wrong order, and 14 of the 60 came out metastable or at or beyond a band's edge. Against 18 measured binding energies HSE06 missed by 0.21 eV on average and by at most 0.74, nearly always binding too strongly. Other functionals' values weren't checked against measurements. Levels in wide-gap oxides and nitrides are probably less sure, since they move with the share of exact exchange. The large cell moved about 95% of r²SCAN's levels and bindings by 0.09 eV or less, though it tends to move a layered host's further. Searching 61 defects again, with three times the random moves, found a lower state in HSE06 for 5 of them, by 0.2 to 0.5 eV, and at 7 of 183 stable charges.", "definitions": "The two parts are nearest neighbours of their kinds of site, and an interstitial lies beside its partner or on an atom beside it. A binding energy is the separate parts' energy less the pair's, so it's positive where they attract. At a fixed charge the parts share it in the cheapest way that their counted states allow, which may leave a hole (h⁺) or an electron (e⁻) to the crystal. At a given Fermi level each has its own stable charge, and electrons come and go at that level. A neutral defect is the lowest of its neutral state and its charged ones with their carriers given to the crystal, at the band's edge or self-trapped. Each charge has the lowest sites, shape and spin that were found for it, so a level may join states on unlike sites. Levels are thermodynamic. Stable charges, structures and unlabelled values are HSE06's. A level at or just beyond an edge is of a localised state, and may lie inside the real gap, above all where HSE06's is too narrow. Another functional's values are for the same charges, from its own valence band, and may lie outside its own gap. They're left out where no such state was obtained in it, or its lowest isn't counted. A state isn't counted if a carrier has over 30% of its weight spread on the far half of the atoms, so shallow, hydrogen-like levels are missing, and such a donor or acceptor shows as charged across the gap. Nor is one in which the host breaks down at an extreme charge, by joining its anions with more holes than the parts bring or by further atoms leaving their sites, though most that have a milder charge's shape do count, as do most pairs with v_O at +2. Such states weren't searched in full. A state's energy is its cell's less the perfect cell's, with its electrons exchanged at the valence band's top and no reservoir for its atoms. Its nearest atoms are in Å from its middle. An atom's moment is the spin in its share of the cell, which can be a neighbour's dangling bond's. A small v is a vacancy.", "notes_with_values_in_HSE06_unless_they_name_another_method": ["Some of these results are doubtful; see the notes after them."], "band_gap_eV": {"HSE06": 3.14, "r2SCAN": 2.6}, "binding_energies": {"at_fixed_charge": [{"reaction": "Ti_Si(0) + N_i(+2) → Ti_Si–N_i(+2)", "binding_eV": {"HSE06": 0.9, "r2SCAN": 0.88, "r2SCAN_in_the_large_cell": 0.88}}, {"reaction": "Ti_Si(0) + N_i(+1) → Ti_Si–N_i(+1)", "binding_eV": {"HSE06": 0.64, "r2SCAN": 0.7, "r2SCAN_in_the_large_cell": 0.69}}, {"reaction": "Ti_Si(0) + N_i(0) → Ti_Si–N_i(0)", "binding_eV": {"HSE06": 1.01, "r2SCAN": 0.95, "r2SCAN_in_the_large_cell": 0.96}}, {"reaction": "Ti_Si(0) + N_i(-1) → Ti_Si–N_i(-1)", "binding_eV": {"HSE06": 1.63, "r2SCAN": 1.59, "r2SCAN_in_the_large_cell": 1.5}}], "by_fermi_level_in_HSE06": [{"fermi_level": "the valence band's top", "reaction": "Ti_Si(0) + N_i(+2) → Ti_Si–N_i(+2)", "binding_eV": {"HSE06": 0.9}}, {"fermi_level": "mid-gap", "reaction": "Ti_Si(0) + N_i(0) + e⁻ → Ti_Si–N_i(-1)", "binding_eV": {"HSE06": 1.16}}, {"fermi_level": "the conduction band's bottom", "reaction": "Ti_Si(-1) + N_i(-1) → Ti_Si–N_i(-1) + e⁻", "binding_eV": {"HSE06": 1.51}}], "between_neutral_defects_in_HSE06": {"binding_eV": {"HSE06": 1.01}, "with_their_carriers_in_the_crystal": []}}, "stable_charges_in_HSE06": [2, 1, 0, -1], "charge_transition_levels": [{"transition": "(+2/+1)", "above_valence_band_eV": {"HSE06": 0.38, "r2SCAN": 0.02, "r2SCAN_in_the_large_cell": 0.02}, "below_conduction_band_in_HSE06_eV": 2.76}, {"transition": "(+1/0)", "above_valence_band_eV": {"HSE06": 0.59, "r2SCAN": 0.32, "r2SCAN_in_the_large_cell": 0.29}, "below_conduction_band_in_HSE06_eV": 2.55}, {"transition": "(0/-1)", "above_valence_band_eV": {"HSE06": 1.42, "r2SCAN": 1.08, "r2SCAN_in_the_large_cell": 1.13}, "below_conduction_band_in_HSE06_eV": 1.72}], "parts_alone": {"Ti_Si": {"stable_charges_in_HSE06": [0, -1], "charge_transition_levels": [{"transition": "(0/-1)", "above_valence_band_eV": {"HSE06": 3.02, "r2SCAN": 2.75, "r2SCAN_in_the_large_cell": 2.72}, "below_conduction_band_in_HSE06_eV": 0.12}]}, "N_i": {"stable_charges_in_HSE06": [2, 1, 0, -1], "charge_transition_levels": [{"transition": "(+2/+1)", "above_valence_band_eV": {"HSE06": 0.12, "r2SCAN": -0.16, "r2SCAN_in_the_large_cell": -0.16}, "below_conduction_band_in_HSE06_eV": 3.02}, {"transition": "(+1/0)", "above_valence_band_eV": {"HSE06": 0.96, "r2SCAN": 0.57, "r2SCAN_in_the_large_cell": 0.55}, "below_conduction_band_in_HSE06_eV": 2.18}, {"transition": "(0/-1)", "above_valence_band_eV": {"HSE06": 2.05, "r2SCAN": 1.71, "r2SCAN_in_the_large_cell": 1.68}, "below_conduction_band_in_HSE06_eV": 1.09}]}}, "states": [{"method": "HSE06, with r²SCAN's change to the finer mesh in its energy", "charge": 3, "stable_for_fermi_levels_eV": null, "net_spin_μB": 0, "structure": "One N lies 0.49 Å from a 4-fold site of C, with 1 C at 1.20 Å and 2 Si at 1.94 Å. One Ti lies 0.80 Å from a 4-fold site of Si, with 5 C at 1.96 to 2.33 Å and 3 Si at 2.59 Å. Those two atoms are 2.78 Å apart. Of the host's other atoms, these have drawn apart: Si–C from 1.89 to 2.68 Å and Si–C from 1.89 to 2.67 Å.", "energy_eV": {"HSE06": -2243.046}, "of_which_Kumagai_Oba_correction_eV": 1.768}, {"method": "HSE06, with r²SCAN's change to the finer mesh in its energy", "charge": 2, "stable_for_fermi_levels_eV": [0.0, 0.38], "net_spin_μB": 1, "structure": "One N lies 0.82 Å from a 4-fold site of C, with 1 C at 1.25 Å, 1 Si at 1.84 Å and 1 Ti at 2.15 Å. One Ti lies 0.70 Å from a 4-fold site of Si, with 5 C at 1.96 to 2.79 Å, 1 N at 2.15 Å and 2 Si at 2.64 Å. Those two atoms are 2.15 Å apart. Of the host's other atoms, these have drawn apart: Si–C from 1.89 to 2.55 Å. Its largest moments, in μB, are 0.52 on N and 0.12 on C.", "energy_eV": {"HSE06": -2243.418}, "of_which_Kumagai_Oba_correction_eV": 0.861, "nearest_atoms": ["N 0.25 0.14 1.04", "Ti -0.25 -0.14 -1.04", "C -0.67 -0.39 1.71", "Si 1.50 0.86 2.17", "C 1.43 -1.16 -1.02", "C -0.29 1.82 -1.02", "C -1.96 -1.13 -0.94", "C -0.29 -0.17 -3.32"], "next_state_found": {"method": "HSE06, with r²SCAN's change to the finer mesh in its energy", "higher_by_eV": {"HSE06": 0.24}, "net_spin_μB": 1, "structure": "One N lies 0.52 Å from a 4-fold site of C, with 1 C at 1.27 Å, 2 Si at 1.86 Å and 1 Ti at 2.72 Å. One Ti lies 0.68 Å from a 4-fold site of Si, with 5 C at 1.97 to 2.32 Å and 1 N at 2.72 Å. Those two atoms are 2.72 Å apart. Of the host's other atoms, these have drawn apart: Si–C from 1.89 to 2.64 Å and Si–C from 1.89 to 2.64 Å. Its largest moments, in μB, are 0.38 on N and 0.24 on C."}}, {"method": "HSE06, with r²SCAN's change to the finer mesh in its energy", "charge": 1, "stable_for_fermi_levels_eV": [0.38, 0.59], "net_spin_μB": 0, "structure": "One Ti lies on a 4-fold site of Si, with 4 C at 1.98 to 2.03 Å and 1 N at 2.06 Å. One N lies 0.52 Å from a 4-fold site of C, with 1 C at 1.31 Å, 2 Si at 1.86 Å and 1 Ti at 2.06 Å. Those two atoms are 2.06 Å apart. Of the host's other atoms, these have drawn apart: Si–C from 1.89 to 2.61 Å and C–Si from 1.89 to 2.60 Å.", "energy_eV": {"HSE06": -2243.033}, "of_which_Kumagai_Oba_correction_eV": 0.279, "nearest_atoms": ["Ti 0.89 -0.51 0.09", "N -0.89 0.51 -0.09", "C -0.37 0.21 -1.26", "Si -0.80 2.35 0.17", "Si -2.44 -0.48 0.16", "C 2.43 0.51 -0.64", "C 0.77 -2.36 -0.64", "C 0.77 -0.44 2.11"], "next_state_found": {"method": "HSE06, with r²SCAN's change to the finer mesh in its energy", "higher_by_eV": {"HSE06": 0.04}, "net_spin_μB": 2, "structure": "One N lies 0.84 Å from a 4-fold site of C, with 1 C at 1.29 Å, 1 Si at 1.72 Å and 1 Ti at 1.96 Å. One Ti lies 0.31 Å from a 4-fold site of Si, with 1 N at 1.96 Å and 5 C at 1.98 to 2.75 Å. Those two atoms are 1.96 Å apart. Of the host's other atoms, these have drawn apart: Si–C from 1.89 to 2.67 Å. Its largest moments, in μB, are 0.60 on C, 0.58 on N and 0.20 on Ti."}}, {"method": "HSE06, with r²SCAN's change to the finer mesh in its energy", "charge": 0, "stable_for_fermi_levels_eV": [0.59, 1.42], "net_spin_μB": 1, "structure": "One N lies 0.88 Å from a 4-fold site of C, with 1 C at 1.34 Å, 1 Si at 1.67 Å and 1 Ti at 1.92 Å. One Ti lies on a 4-fold site of Si, with 1 N at 1.92 Å and 4 C at 2.01 to 2.05 Å. Those two atoms are 1.92 Å apart. Of the host's other atoms, these have drawn apart: Si–C from 1.89 to 2.76 Å. Its largest moments, in μB, are 0.50 on N and 0.15 on C.", "energy_eV": {"HSE06": -2242.44}, "of_which_Kumagai_Oba_correction_eV": 0, "nearest_atoms": ["N 0.35 0.20 0.87", "Ti -0.35 -0.20 -0.87", "C -0.79 -0.46 1.11", "Si 1.50 0.87 1.88", "C 1.33 -1.18 -1.38", "C -0.36 1.75 -1.38", "C -2.07 -1.19 -1.39", "C 1.26 2.58 1.20", "C 2.86 -0.20 1.20"], "next_state_found": {"method": "HSE06, with r²SCAN's change to the finer mesh in its energy", "higher_by_eV": {"HSE06": 0.08}, "net_spin_μB": 1, "structure": "One Ti lies on a 4-fold site of Si, with 1 N at 1.91 Å and 4 C at 2.01 to 2.04 Å. One N lies 0.85 Å from a 4-fold site of C, with 1 C at 1.33 Å, 1 Si at 1.67 Å and 1 Ti at 1.91 Å. Those two atoms are 1.91 Å apart. Of the host's other atoms, these have drawn apart: C–Si from 1.89 to 2.78 Å. Its largest moments, in μB, are 0.49 on N and 0.15 on C."}}, {"method": "HSE06, with r²SCAN's change to the finer mesh in its energy", "charge": -1, "stable_for_fermi_levels_eV": [1.42, 3.14], "net_spin_μB": 0, "structure": "One Ti lies on a 4-fold site of Si, with 1 N at 1.82 Å and 4 C at 2.02 to 2.10 Å. One N lies 0.85 Å from a 4-fold site of C, with 1 C at 1.38 Å, 1 Si at 1.63 Å and 1 Ti at 1.82 Å. Those two atoms are 1.82 Å apart. Of the host's other atoms, these have drawn apart: Si–C from 1.89 to 2.75 Å.", "energy_eV": {"HSE06": -2241.018}, "of_which_Kumagai_Oba_correction_eV": 0.057, "nearest_atoms": ["Ti 0.57 0.33 0.63", "N -0.57 -0.33 -0.63", "C -1.20 -0.69 0.54", "Si -0.94 -0.54 -2.20", "C 0.56 2.25 -0.01", "C 2.23 -0.63 -0.01", "C 0.52 0.30 2.73", "C 0.63 0.37 -2.66", "Si -1.06 -2.45 0.83", "Si -2.66 0.32 0.82"], "next_state_found": {"method": "HSE06, with r²SCAN's change to the finer mesh in its energy", "higher_by_eV": {"HSE06": 0.09}, "net_spin_μB": 0, "structure": "One N lies 0.86 Å from a 4-fold site of C, with 1 C at 1.39 Å, 1 Si at 1.64 Å and 1 Ti at 1.82 Å. One Ti lies on a 4-fold site of Si, with 1 N at 1.82 Å and 4 C at 2.03 to 2.07 Å. Those two atoms are 1.82 Å apart. Of the host's other atoms, these have drawn apart: Si–C from 1.88 to 2.73 Å."}}], "search": {"charges_tried": [-3, -2, -1, 0, 1, 2, 3, 4, 5], "r2SCAN_relaxations_in_the_small_cell": 603, "r2SCAN_relaxations_in_the_main_cell": 71, "HSE06_relaxations": 29}, "host_crystal": {"lattice": "relaxed in r²SCAN", "primitive_cell_Å": ["3.0775 0.0000 0.0000", "-1.5388 2.6652 0.0000", "0.0000 0.0000 10.0765"], "atoms_Å": ["Si 0.0000 0.0000 10.0762", "Si 0.0000 0.0000 5.0380", "Si 0.0000 1.7768 2.5194", "Si 1.5388 0.8884 7.5577", "C 0.0000 0.0000 1.8885", "C 0.0000 0.0000 6.9268", "C 0.0000 1.7768 4.4143", "C 1.5388 0.8884 9.4526"], "static_permittivity_in_r2SCAN_xx_yy_zz": [9.7, 9.7, 10.4], "supercells": {"small": {"atoms": 96, "nearest_image_Å": 10.7}, "main": {"atoms": 160, "nearest_image_Å": 12.3, "matrix": [[0, 4, 0], [2, -1, -1], [-5, -2, 0]], "k_point": [0.188, 0.145, 0.25]}, "large": {"atoms": 320, "nearest_image_Å": 15.9}}}, "notes_on_the_results": {"notes_with_values_in_HSE06_unless_they_name_another_method": ["Ti_Si–N_i(+1) has another spin within 0.1 eV, so its spin is undecided.", "In r²SCAN, at some Fermi levels, the atoms of Ti_Si–N_i are lower as another defect of charge +3, which isn't counted. There: One Ti lies 0.75 Å from a 4-fold site of Si, with 6 C at 1.97 to 2.79 Å and 3 Si at 2.62 to 2.63 Å. One N lies on a 4-fold site of C, with 4 Si at 1.86 to 1.94 Å. One C lies 0.88 Å from a 4-fold site of C, with 1 C at 1.27 Å, 1 Si at 1.90 Å and 1 Ti at 2.12 Å. Of the host's other atoms, these have drawn apart: Si–C from 1.89 to 2.54 Å.", "In r²SCAN, at some Fermi levels, the atoms of N_i are lower as another defect of charge +3, which isn't counted. There: One N lies on a 4-fold site of C, with 4 Si at 1.82 to 1.93 Å. One C lies 0.66 Å from a 4-fold site of C, with 1 C at 1.26 Å and 2 Si at 1.88 Å. Those two atoms are 3.87 Å apart. Of the host's other atoms, these have drawn apart: Si–C from 1.88 to 2.61 Å and Si–C from 1.88 to 2.61 Å."]}, "run_times": ["search of many r²SCAN relaxations, four at a time, in the small cell, 12 runs (96 to 97 atoms): 875 to 2,026 s each on 16 vCPUs (AMD EPYC, Intel Xeon).", "r²SCAN relaxation, in the main cell, 72 runs: 28 to 177 s each on 8 vCPUs (AMD EPYC, Intel Xeon).", "HSE06 band edges, in the primitive cell (8 atoms): 8 s on 32 vCPUs (AMD EPYC).", "r²SCAN band edges, in the primitive cell, 2 runs (8 atoms): 6 to 10 s each on 32 vCPUs (AMD EPYC).", "HSE06 relaxation, in the main cell, 30 runs: 5 to 12 s each on one H100.", "r²SCAN single point, in the main cell on 2×2×2 k-points, 39 runs: 31 to 118 s each on 16 vCPUs (AMD EPYC, Intel Xeon).", "r²SCAN single point, in the main cell, 17 runs: 20 to 60 s each on 8 vCPUs (AMD EPYC, Intel Xeon).", "r²SCAN relaxation, in the large cell: 31 s on 32 vCPUs (AMD EPYC).", "r²SCAN relaxation, in the large cell, 4 runs: 5 to 8 s each on one H100."]}